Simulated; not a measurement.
{"formula": "Am2O2S", "space_group": "P-3m1", "property": "magnetic ordering temperature, exchange couplings and magnons", "method": {"name": "r²SCAN linear response, with a classical Monte Carlo", "program": "The DFT code and UppASD 6.0.2", "known_error": "Our tests had too few crystals with such spins to give its error, but a weak ferromagnet's temperature can be over ten times too high."}, "notes": ["These values belong to the calculated collinear order, which may well not be the real one, and another order would have others.", "The spins are turned slightly, with all the electrons free to relax, and the energy is mapped on E = −Σ J e·e over pairs of unit vectors, so a positive J favours parallel spins.", "The response is on a k-mesh of 1,352 points, with 62 empty bands and a smearing of 0.1 eV.", "The Curie–Weiss temperature is much rougher than an ordering temperature, and can have the wrong sign where couplings compete.", "The remaining notes are on the crystal's structure and ground state.", "Nearly all the compounds of Am from which the hull is built are copies of like elements' compounds, so a missing competing phase is likelier than usual.", "A partly filled 5f shell has several states in r²SCAN, and a calculation can end in one that is up to 0.1 eV per atom above the lowest, with another gap and another ranking of the magnetic orders. In our tests against measurement, r²SCAN bound trivalent americium too weakly, by about 0.8 eV for each Am atom, and tetravalent by 0.4. So it can make americium divalent where it really isn't.", "The ground state's moments on americium are the spins alone, without the orbital moments that spin–orbit coupling brings. In trivalent americium, the usual kind, the orbital moment cancels the spin, so americium may really have no moment.", "r²SCAN can give a metal moments that are too large, or that the real one lacks, and can choose the wrong order."], "caution": "Some of these results are doubtful; see the notes after them.", "structure": {"cell": {"a": 3.913, "c": 6.732}, "sites": [["Am", "2d", "1/3", "2/3", 0.2785], ["O", "2d", "1/3", "2/3", 0.6269], ["S", "1a", 0, 0, 0]], "relaxed_in": "r²SCAN", "starting_structure": "a guess, made by putting other elements into another crystal's structure, with its cell estimated from like compounds, by learned potentials and a fit to DFT's volumes"}, "values": {"curie_temperature_K": null}, "ground_state": {"method": "r²SCAN", "program": "dft", "energy_above_hull_meV_per_atom": 0, "magnetic_order": "ferromagnetic"}, "notes_on_the_results": {"notes": ["Because of the f moments of Am, none of the figures below is given as a value.", "An oxide or a halide without a gap is often a false metal, whose couplings can be far from the real crystal's.", "In this calculation it is a metal. Its spins are Am 6.00 μB, with what they induce around them. Spin–orbit coupling is left out, and the functional describes the f moments of Am badly, so what follows may be far from the truth.", "The chief couplings in meV, each with the first atom's number of such neighbours: Am–Am +1.92 (3 at 3.74 Å), +6.07 (6 at 3.91 Å), +6.95 (3 at 4.38 Å), +3.22 (3 at 5.87 Å), +0.33 (6 at 7.06 Å), +0.19 (12 at 7.79 Å).", "All of one atom's couplings add up to: Am +79.3 meV. The model fades them out between 7 and 14 Å, and each sum is of the faded ones, though the chief couplings are given whole.", "In the model this order is stable against every small turn, so no spiral, canting or other order lies lower.", "In a classical Monte Carlo (UppASD) it orders at 247 K, against 307 K in mean field. The Curie–Weiss temperature is +307 K.", "Magnons, by UppASD's linear spin-wave theory without anisotropy: their band is 33 meV wide, and the stiffness D of ħω = Dq² is 81 meV Å², the geometric mean of three principal values that run from 58 to 96. That is an exchange stiffness A of 4.4 pJ/m. The higher magnons would be broadened by the electrons' spin flips.", "The remaining notes are on the crystal's structure and ground state.", "r²SCAN puts the filled 5f levels of americium too high and the empty ones too low, which can close a gap, and then makes its magnetic order unreliable. Such salts are usually insulators, so the real crystal may well have a gap.", "Spin–orbit coupling takes the ground state's density of states at the Fermi level from 0.52 to 0.88 per eV per atom. So large a change may come from a sharp peak, and is then unreliable."]}, "run_times": {"this_property": ["r²SCAN single point (5 atoms, 196 k-points, spin-polarised, light settings): 13 s on 4 vCPUs (Intel Xeon).", "r²SCAN single point with exchange couplings (5 atoms, 1,352 k-points, spin-polarised): 16 min on 16 vCPUs (Intel Xeon).", "UppASD, classical Heisenberg Monte Carlo temperature scan with the model's ground state and spin waves (2 spins and 250 couplings per cell, supercells of some thousands of spins): 46 s on 16 vCPUs (AMD EPYC).", "Together these used 4.4 vCPU-hours."]}}